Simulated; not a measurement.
{"formula": "Sc6Ru5Pd", "space_group": "Immm", "property": "electric field gradients and quadrupole couplings", "method": {"name": "r²SCAN", "program": "dft", "known_error": "In our tests on 74 crystals, 83 quadrupole couplings of various elements lay typically 10% from the measured ones, and within 25% four times in five, though small ones can be far off."}, "notes": ["The gradients are for atoms at rest. Vzz is the tensor's principal value of largest size. A coupling is the size of eQVzz/h, for the isotope's tabulated quadrupole moment Q (Stone, IAEA, INDC(NDS)-0833, 2021). A site's number counts its element's sites in the structure's order."], "caution": "Some of these results are doubtful; see the notes after them.", "values": {"sites": {"Sc1": {"Vzz_1e21_V_per_m2": -0.4, "asymmetry": 0.96, "Vzz_axis": "along c", "isotope": "45Sc", "quadrupole_coupling_size_MHz": 2.1, "highest_NQR_line_MHz": 0.405}, "Sc2": {"Vzz_1e21_V_per_m2": 0.55, "asymmetry": 0.17, "Vzz_axis": "along its bonds to Pd and Ru", "isotope": "45Sc", "quadrupole_coupling_size_MHz": 2.93, "highest_NQR_line_MHz": 0.627}, "Ru1": {"Vzz_1e21_V_per_m2": 5.18, "asymmetry": 0.32, "isotope": "101Ru", "quadrupole_coupling_size_MHz": 57.6, "highest_NQR_line_MHz": 16.9}, "Ru2": {"Vzz_1e21_V_per_m2": 0.4, "asymmetry": 0.1, "isotope": "101Ru", "quadrupole_coupling_size_MHz": 4.49, "highest_NQR_line_MHz": 1.34}, "Ru3": {"Vzz_1e21_V_per_m2": -2.75, "asymmetry": 0.66, "isotope": "101Ru", "quadrupole_coupling_size_MHz": 30.6, "highest_NQR_line_MHz": 8.57}, "Pd": {"Vzz_1e21_V_per_m2": null}}}, "structure": {"cell": {"a": 4.535, "b": 6.423, "c": 13.564}, "sites": [["Sc", "4g", 0, 0.2414, 0], ["Sc", "8l", 0, 0.2545, 0.3303], ["Ru", "2b", 0, 0.5, 0.5], ["Ru", "4i", 0, 0, 0.1667], ["Ru", "4j", 0.5, 0, 0.3352], ["Pd", "2c", 0.5, 0.5, 0]], "relaxed_in": "r²SCAN", "starting_structure": "a calculated one from the Alexandria database"}, "ground_state": {"method": "r²SCAN", "program": "dft", "energy_above_hull_meV_per_atom": 0, "magnetic_order": "none"}, "notes_on_the_results": {"notes": ["In 10²¹ V/m², Vzz comes out as −0.13 (asymmetry 0.17) at Pd. That isn't given as a value, since it changes much with the k-points.", "At Sc1, a coarser mesh of k-points changes the gradient by 22%.", "At Sc2, a coarser mesh of k-points changes the gradient by 14%.", "At Ru1, Ru2 and Ru3, a coarser mesh of k-points may change the gradient by up to a quarter, or by 0.04 × 10²¹ V/m² where it is small.", "Where the asymmetry is near 1, Vzz's sign and axis say little."]}, "run_times": {"this_property": ["r²SCAN single point with electric field gradients, 2 runs (12 atoms): 11 s (480 k-points) and 17 s (960 k-points) on 16 vCPUs (AMD EPYC)."]}}